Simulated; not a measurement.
{"formula": "LaSc3", "space_group": "P-6m2", "property": "Bader charges", "method": {"name": "r²SCAN, with Bader's analysis of the density", "program": "our DFT code", "known_error": "In our tests on over 100 crystals, our DFT code's and VASP's mean charges of an element differed by 0.01 e in the median, and by about 0.3 e at most, in perchlorates, where our DFT code's match a calculation with all the electrons."}, "notes": ["A Bader charge is not an oxidation state: in a salt it's usually smaller, and in an alloy it also counts how the atoms share the space.", "Our own script averages the atoms' charges, and gives any maximum of the density on a bond between two like atoms of a non-metal or metalloid to those atoms.", "Electrons between the atoms, as in an electride, count as an atom's unless the density has a maximum there.", "The remaining notes are on the crystal's structure and ground state.", "r²SCAN can give a metal moments that are too large, or that the real one lacks, and can choose the wrong order."], "caution": "Some of these results are doubtful; see the notes after them.", "values": {"mean_charges_e": {"La": -0.28, "Sc": null}, "mean_basin_volumes_Å3": {"La": 35.0, "Sc": 23.1}, "electrons_outside_the_atoms_per_formula_unit": null}, "structure": {"cell": {"a": 3.412, "c": 11.015}, "sites": [["La", "1a", 0, 0, 0], ["Sc", "1b", 0, 0, 0.5], ["Sc", "2h", "1/3", "2/3", 0.2694]], "relaxed_in": "r²SCAN", "starting_structure": "a calculated one from the Alexandria database"}, "ground_state": {"method": "r²SCAN", "program": "our DFT code", "energy_above_hull_meV_per_atom": 87, "magnetic_order": "antiferromagnetic"}, "notes_on_the_results": {"notes": ["The density has maxima away from the nuclei, whose 0.80 electrons per formula unit belong to no atom.", "Some are so faint that a small change of the density could remove them. Sc has +0.36 e with them and about +0.22 without, so its charge is not settled.", "The basins leave out 6% of the cell, where the density is under 0.001 electrons per bohr³ or belongs to no atom."]}, "run_times": {"this_property": ["Our DFT code, r²SCAN single point with Bader charges (8 atoms, 1,200 k-points, spin-polarised): 56 s on 16 vCPUs (AMD EPYC)."]}}